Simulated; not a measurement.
{"formula": "K2Ge(IO3)6", "space_group": "R-3", "property": "effective masses", "method": {"name": "r²SCAN without spin–orbit coupling or phonons, as the bare bands' conductivity masses, averaged over each edge's carriers at 300 K", "program": "The DFT code and BoltzTraP2 26.3.1", "known_error": "We have no test on bands as narrow as its holes', whose masses depend strongly on the functional, and whose real carriers often hop as small polarons, while in our tests the electrons' masses of 12 semiconductors were 8% off HSE06's."}, "notes": ["A carrier's mass is the harmonic mean over directions.", "The distance to the next band is the least at one k-point, among the states within 0.1 eV of the edge.", "Spin–orbit coupling on its heavy atoms can change the masses markedly.", "Values are capped at 50 mₑ. A heavier mass is only rough, and the interpolation's noise can make it far too light.", "Coordinates of k are in the reciprocal axes of the conventional cell.", "The remaining notes are on the crystal's structure and ground state.", "The gap in r²SCAN is typically 20 to 30% too narrow, by our tests."], "values": {"electron_mass_mₑ": 1.3, "electron_masses_by_direction_mₑ": {"in the ab plane": 1.2, "along c": 1.5}, "electron_density_of_states_mass_mₑ": 1.2, "effective_density_of_conduction_states_at_300_K_per_cm3": 3.5e+19, "conduction_bottom_at": "zone-boundary point k = (0, 1, 0.5)", "distance_to_the_next_conduction_band_eV": 0.33, "hole_mass_mₑ": 12, "hole_masses_by_direction_mₑ": {"in the ab plane": 8.4, "along c": "over 50"}, "hole_density_of_states_mass_mₑ": 19, "effective_density_of_valence_states_at_300_K_per_cm3": 2.1e+21, "valence_top_at": "near k = (0.59, −0.3, 0.06)", "distance_to_the_next_valence_band_eV": 0.0}, "structure": {"cell": {"a": 11.167, "c": 11.394}, "sites": [["K", "6c", 0, 0, 0.3244], ["Ge", "3a", 0, 0, 0], ["I", "18f", 0.0208, 0.4104, 0.7742], ["O", "18f", 0.0532, 0.5716, 0.3611], ["O", "18f", 0.0641, 0.5362, 0.1205], ["O", "18f", 0.0794, 0.1556, 0.1013]], "relaxed_in": "r²SCAN", "starting_structure": "a measured one from the Crystallography Open Database"}, "ground_state": {"method": "r²SCAN", "program": "dft", "energy_above_hull_meV_per_atom": 0, "magnetic_order": "none"}, "notes_on_the_results": {"notes": ["Holes, whose edge lies at a point near k = (0.59, −0.3, 0.06): 8.43 mₑ in the ab plane and 52 along c, with a harmonic mean of 11.7. Their density-of-states mass, with all bands and valleys, is 18.9 mₑ. At the edge's own wavevector, the next band lies 0.18 eV lower. Among the states within 0.1 eV of the edge, that vertical distance falls to zero."]}, "run_times": {"this_property": ["r²SCAN single point with band energies, 5 runs (27 atoms, 3×3×3 k-mesh): from 11 s (bands at 30 k-points) to 35 s (bands at 320 k-points) on 16 vCPUs (AMD EPYC), summing to 2.2 min.", "r²SCAN single point with band energies (27 atoms, 3×3×3 k-mesh, bands at 1 k-point): 10 s on 4 vCPUs (AMD EPYC).", "BoltzTraP2, band interpolation and Boltzmann transport (27 atoms, 9 bands, 322 irreducible k-points): 5 s on 4 vCPUs (AMD EPYC).", "Together these used 36 vCPU-minutes."]}}